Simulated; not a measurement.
{"formula": "RhS2", "space_group": "Pa-3", "property": "electric field gradients and quadrupole couplings", "method": {"name": "r²SCAN", "program": "dft", "known_error": "In our tests on 74 crystals, none a known magnet or with a U, 83 quadrupole couplings lay typically 10% from the measured ones, but small ones can be far off, and in four salts with nearly degenerate d orbitals Fe's Mössbauer splittings were mostly 1.6 to 3 times too large."}, "notes": ["The gradients are for atoms at rest. Vzz is the tensor's principal value of largest size. A coupling is the size of eQVzz/h, for the isotope's tabulated quadrupole moment Q (Stone, IAEA, INDC(NDS)-0833, 2021).", "The gradients are those of the magnetic state, whose order, uneven filling of the orbitals or slight distortion can give a site a gradient or an asymmetry that the structure's symmetry forbids. Where it makes a site's atoms differ, the largest is given. An NQR line leaves out the hyperfine field of that order, which would split it.", "The remaining notes are on the crystal's structure and ground state.", "A real form can lie above another if it is made at high pressure or temperature. DFT can also misrank two forms, as r²SCAN puts rutile above anatase, and hcp Co above bcc."], "caution": "Some of these results are doubtful; see the notes after them.", "values": {"sites": {"Rh": {"Vzz_1e21_V_per_m2": -2.41, "asymmetry": 0.05}, "S": {"Vzz_1e21_V_per_m2": 15.2, "asymmetry": 0.01, "Vzz_axis": "along ⟨111⟩ (towards a neighbouring S)", "isotope": "33S", "quadrupole_coupling_size_MHz": 25.5, "highest_NQR_line_MHz": 12.7}}}, "structure": {"cell": {"a": 5.739}, "sites": [["Rh", "4a", 0, 0, 0], ["S", "8c", 0.3926, 0.3926, 0.3926]], "relaxed_in": "r²SCAN", "starting_structure": "a calculated one from the Materials Project"}, "ground_state": {"method": "r²SCAN", "program": "dft", "energy_above_hull_meV_per_atom": 91, "magnetic_order": "antiferromagnetic", "kind_of_order_is_decided_in_this_method": false}, "notes_on_the_results": {"notes": ["Among the atoms of S, Vzz lies along 8 different directions.", "By Löwdin's projections, S's p orbital along the axis of Vzz holds 1.13 electrons, and the two across it 1.55 each on average. These counts move charge from anions to cations, so they compare only between sites with like neighbours, and to about 0.03 electron. In our tests such counts followed large changes of a gradient, but not always those of about 10%.", "At Rh, a coarser mesh of k-points may change the gradient by up to a quarter, or by 0.04 × 10²¹ V/m² where it is small.", "The remaining notes are on the crystal's structure and ground state.", "The crystal lies 91 meV per atom above another structure of this formula, one built by analogy with a form of IrS₂, in space group Pnma.", "The magnetic order is undecided, since the lowest states are too close to rank with confidence. DFT often gives a metal weak moments that the real one lacks, so this one's may not be real.", "In its magnetic order, a distortion strains the crystal by up to 0.3%, which is averaged out in the structure that is given.", "The ground state leaves out spin–orbit coupling, which is strong on Rh, and can change or remove the moments, and with them the order and any gap."]}, "run_times": {"this_property": ["r²SCAN single point with electric field gradients, 2 runs (24 atoms, spin-polarised): 46 s (216 k-points) and 1.9 min (486 k-points) on 16 vCPUs (AMD EPYC).", "r²SCAN single point (24 atoms, 216 k-points, spin-polarised): 44 s on 16 vCPUs (AMD EPYC).", "Together these used 55 vCPU-minutes."]}}